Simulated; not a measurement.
{"formula": "Ba3Bi2O6", "space_group": "I4/mmm", "property": "Seebeck coefficient against doping and temperature", "of": {"carriers": "holes"}, "method": {"name": "Boltzmann equation at a constant relaxation time, on r²SCAN's bands with spin–orbit coupling", "program": "The DFT code and BoltzTraP2 26.3.1", "known_error": "In our tests on 18 doped crystals with gaps under 1 eV in r²SCAN, it missed 76 measured coefficients by 24 μV/K in the median, and nine in ten by under 100. Our checks add no k-points between the lines that a note describes, so a value can occasionally be off by several times what they show, above all where many bands cross near an edge, as in a supercell."}, "notes": ["The undoped values hang on the gap, and the coefficient above all on the assumption that electrons and holes have the same relaxation time. At 300 K they hold only for a perfect crystal, since a real one's defects can outnumber so few carriers.", "Each mass is that of one parabolic band with as many holes and the same conductivity or Seebeck coefficient. Those are of the holes alone, and count the undoped crystal's own among them.", "While one sign of carrier conducts, the coefficient depends on how the relaxation time changes with energy, and not on its length. The second set of values has scattering in proportion to the density of states, which in doped crystals missed measurements by more, nearly always falling short, and sometimes had the wrong sign.", "The highest power factor is sought among the dopings of 10¹⁷ to 10²¹ per cm³ that give the coefficient the carriers' own sign, and leave the Fermi level within 0.5 eV of the gap.", "Doping only moves the Fermi level in the static crystal's bands, which is crude at 10²¹ per cm³. Phonon drag and polarons are left out, and whether the crystal can be so doped or so heated isn't calculated."], "caution": "Some of these results are doubtful; see the notes after them.", "values": {"net_doping_per_cm3": [1e+18, 1e+19, 1e+20, 1e+21], "seebeck_coefficient_microvolt_per_K": {"300 K": [441, 243, 63, null], "600 K": [478, 303, 111, null], "900 K": [222, 310, 144, null]}, "seebeck_coefficient_with_scattering_by_density_of_states_microvolt_per_K": {"300 K": [436, 238, 56, null], "600 K": [487, 294, 99, null], "900 K": [390, 317, 128, null]}, "seebeck_coefficient_by_axis_microvolt_per_K": {"a": {"300 K": [441, 243, 63, null], "600 K": [478, 303, 111, null], "900 K": [223, 310, 144, null]}, "c": {"300 K": [515, 314, 103, null], "600 K": [261, 363, 158, null], "900 K": [-279, 194, 188, null]}}, "conductivity_over_relaxation_time_1e18_per_ohm_m_s": {"300 K": [0.084, 0.83, 7.8, null], "600 K": [0.084, 0.79, 7.4, null], "900 K": [0.3, 0.81, 7.1, null]}, "conductivity_over_relaxation_time_by_axis_1e18_per_ohm_m_s": {"a": {"300 K": [0.13, 1.3, 12, null], "600 K": [0.13, 1.2, 11, null], "900 K": [0.46, 1.2, 11, null]}, "c": {"300 K": [6.2e-05, 0.00068, 0.013, null], "600 K": [0.00014, 0.0011, 0.015, null], "900 K": [0.0015, 0.0017, 0.016, null]}}, "undoped_seebeck_coefficient_microvolt_per_K": {"300 K": 419, "600 K": 233, "900 K": 167}, "undoped_seebeck_coefficient_with_scattering_by_density_of_states_microvolt_per_K": {"300 K": 1067, "600 K": 569, "900 K": 392}, "undoped_seebeck_coefficient_by_axis_microvolt_per_K": {"a": {"300 K": 427, "600 K": 235, "900 K": 168}, "c": {"300 K": -1218, "600 K": -566, "900 K": -337}}, "undoped_conductivity_over_relaxation_time_1e18_per_ohm_m_s": {"300 K": 1.6e-05, "600 K": 0.022, "900 K": 0.28}, "undoped_conductivity_over_relaxation_time_by_axis_1e18_per_ohm_m_s": {"a": {"300 K": 2.4e-05, "600 K": 0.033, "900 K": 0.41}, "c": {"300 K": 2.3e-07, "600 K": 0.00017, "900 K": 0.0017}}, "undoped_carriers_of_each_sign_per_cm3": {"300 K": 130000000000000.0, "600 K": 2e+17, "900 K": 2.7e+18}, "fermi_level_below_the_valence_band_top_eV": {"300 K": [-0.08, -0.02, 0.11, null], "600 K": [-0.2, -0.08, 0.1, null], "900 K": [-0.24, -0.14, 0.08, null]}, "conductivity_mass_in_electron_masses": {"300 K": [0.34, 0.34, 0.36, null], "600 K": [0.35, 0.36, 0.38, null], "900 K": [0.38, 0.38, 0.4, null]}, "seebeck_mass_in_electron_masses": {"300 K": [0.66, 0.64, 0.46, null], "600 K": [0.53, 0.52, 0.44, null], "900 K": [0.47, 0.46, 0.42, null]}, "highest_power_factor_over_relaxation_time_1e10_W_per_m_K2_s": {"300 K": 5.7, "600 K": 11, "900 K": 15}, "doping_at_that_power_factor_per_cm3": {"300 K": 2e+19, "600 K": 5e+19, "900 K": 7e+19}, "seebeck_coefficient_at_that_power_factor_microvolt_per_K": {"300 K": 168, "600 K": 172, "900 K": 172}, "gap_of_these_bands_eV": 0.67}, "structure": {"cell": {"a": 4.569, "c": 20.377}, "sites": [["Ba", "2a", 0, 0, 0], ["Ba", "4e", 0, 0, 0.1808], ["Bi", "4e", 0, 0, 0.4067], ["O", "4e", 0, 0, 0.3041], ["O", "8g", 0, 0.5, 0.0927]], "relaxed_in": "r²SCAN", "starting_structure": "a calculated one, made by putting other elements into a structure from the Materials Project or the Crystallography Open Database and relaxing it with the learned potential PET-OMat"}, "ground_state": {"method": "r²SCAN", "program": "dft", "energy_above_hull_meV_per_atom": 42, "magnetic_order": "none"}, "notes_on_the_results": {"notes": ["The undoped crystal's own electrons and holes change the coefficient by 10 μV/K or more up to 10¹⁸ per cm³ at 600 K and up to 10¹⁹ at 900 K, and the second set's often at heavier doping and lower temperature too. Those values hang on the gap, and on giving electrons and holes the same relaxation time. r²SCAN usually makes a gap too narrow. HSE06 gives these bands a gap of 1.00 eV.", "The bands have a gap of 0.67 eV, against a gap of 0.72 eV without spin–orbit coupling.", "Within 0.3 eV of their top, the valence bands have maxima at the zone-boundary point k = (0.5, 0.5, 0) (one valley). Here k is in the reciprocal axes of the conventional cell. Valleys with a barrier of under 15 meV between them count as one. Where two bands cross, the interpolation can make the crossing look like a valley.", "The sums count the calculated bands' states within 1.2 eV of the band edges, with BoltzTraP2's limit on the Fermi function's argument (fd._FD_XMAX) set to 60. For the second set, our script finds the mean squared velocity at each energy in bins of 0.005 meV, on up to eight randomly shifted k-meshes.", "BoltzTraP2 interpolated the bands from 299 k-points that symmetry leaves distinct, and misses further points near the edges by about 1 meV. The crystal's lattice planes lie up to 10.2 Å apart, so each k-point near a band edge was put on a line of 12 across the zone, at right angles to those planes. As a check, the sums were repeated with lines of half as many, and with a Fourier series that is smoother from one line to the next, each time with other random shifts. That changes the given tables of Seebeck coefficients and conductivities by 1% or less, with a coefficient's size taken as at least 86 μV/K and at most 500.", "A null Seebeck coefficient at one doping is where the Fermi level would lie over 0.5 eV beyond the gap, which wasn't calculated.", "The values without an axis are for grains of all orientations side by side. It can conduct under 5% as well along c as it does at best, so the coefficient there is of little use, and a few carriers of the other sign can set it.", "The remaining notes are on the crystal's structure and ground state.", "The crystal lies 42 meV per atom above another structure of this formula, one built by analogy with a form of Ba₃Sb₂O₆, in space group P-1.", "At its size, the gap in r²SCAN is typically 20 to 40% too narrow, by our tests, and can be under half the real one."]}, "run_times": {"this_property": ["r²SCAN+SOC single point with band energies, 3 runs (11 atoms, 100 k-points): from 14 s (bands at 30 k-points) to 27 s (bands at 104 k-points) on 16 vCPUs (AMD EPYC), summing to 61 s.", "r²SCAN+SOC single point with band energies (11 atoms, 100 k-points, bands at 122 k-points): 5.0 min on 4 vCPUs (Intel Xeon).", "BoltzTraP2, band interpolation and Boltzmann transport, 3 runs (11 atoms, 4 bands): from 6 s to 8 s (both of those: 299 irreducible k-points) on 4 vCPUs (AMD EPYC), summing to 21 s.", "BoltzTraP2, band interpolation and search for valleys (11 atoms, 4 bands, 183 irreducible k-points): 2 s on 4 vCPUs (AMD EPYC).", "Together these used 38 vCPU-minutes."]}}